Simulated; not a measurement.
{"formula": "Sr2InSnN", "space_group": "P2_1/m", "property": "band gap", "method": {"name": "HSE06, without phonons or spin–orbit coupling, but for the values that name the coupling", "program": "dft", "known_error": "In our tests on 27 semiconductors to which it gave under 1 eV, HSE06 missed the measured gap by 0.2 eV on average."}, "notes": ["HSE06's band edges were sought on its k-mesh, at points where the ground state's bands lie at or near their edges, and where its own levels pointed to a narrower gap. So a place that symmetry doesn't fix is usually taken from those bands, and is only rough.", "The change that spin–orbit coupling makes to the gap is from HSE06 made self-consistent with it.", "Coordinates of k are in the reciprocal axes of the conventional cell."], "caution": "The crystal's structure or ground state is in some doubt; see the notes after the results.", "values": {"band_gap_eV": 0.16, "gap_type": "indirect", "valence_top_at": "Γ", "conduction_bottom_at": "near k = (0.36, 0.5, −0.34)", "least_direct_gap_eV": 0.96, "least_direct_gap_at": "near k = (0.08, 0, −0.02)", "band_gap_with_spin_orbit_eV": 0.16, "least_direct_gap_with_spin_orbit_eV": 0.96}, "structure": {"cell": {"a": 7.392, "b": 4.355, "c": 8.838, "beta": 107.87}, "sites": [["Sr", "2e", 0.1777, 0.25, 0.3669], ["Sr", "2e", 0.1856, 0.25, 0.9649], ["In", "2e", 0.542, 0.25, 0.7557], ["Sn", "2e", 0.6945, 0.25, 0.3049], ["N", "2e", 0.8412, 0.25, 0.8341]], "relaxed_in": "r²SCAN+rVV10", "starting_structure": "a calculated one from the Open Quantum Materials Database"}, "ground_state": {"method": "r²SCAN+rVV10", "program": "dft", "energy_above_hull_meV_per_atom": 59, "band_gap_eV": 0.0, "band_gap_with_spin_orbit_eV": 0.0, "magnetic_order": "none"}, "notes_on_the_results": {"notes": ["The remaining notes are on the crystal's structure and ground state.", "The ground state's bands, in r²SCAN+rVV10, touch or overlap only slightly, and that functional can close a real gap."]}, "run_times": {"this_property": ["HSE06 single point with band energies, 5 runs (10 atoms): from 9 s (18 k-points, bands at 2 k-points) to 26 s (60 k-points, bands at 14 k-points) on 16 vCPUs (AMD EPYC), summing to 1.8 min.", "HSE06+SOC single point with band energies (10 atoms, 18 k-points, bands at 2 k-points): 61 s on 16 vCPUs (AMD EPYC).", "Together these used 45 vCPU-minutes."]}}